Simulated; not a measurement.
{"formula": "Mg2ZrIn5", "space_group": "I4/mmm", "property": "optical response and colour of a metal", "method": {"name": "r²SCAN", "program": "dft", "known_error": "In our tests on 21 metals, its reflectance near 633 nm missed the measured one by 4 percentage points in the median, but by 19 to 28 in copper, TiN and AuAl₂, and in an earlier test by 38 in VN."}, "notes": ["The spectrum is that of independent particles, without local fields or spin–orbit coupling. The free electrons' damping isn't calculated, but taken as 0.1 eV. The transitions between bands are smeared by 0.1 eV, and their lifetimes, which would smooth peaks and dips, are left out.", "A reflectance is a flat surface's at normal incidence, and the colour is that of its mirror reflection in daylight. They and ε are means over polarisations. The film is free-standing and has that mean ε, and the sunlight is AM1.5G. The sphere is far smaller than the wavelength, and a value for a range is a mean over photon energy.", "The lowest plasmon is taken as the first energy at which ε₁ rises through zero with an ε₂ under 2, or under 5 if that zero is sharp. The strongest peak of energy loss can lie far higher. Over 8 eV ε₁ often grazes zero, so the plasmon can be many eV wide, and another zero could have counted. Its energy hasn't been tested against measurement."], "values": {"unscreened_plasma_energy_of_free_electrons_eV": 6.35, "least_unscreened_plasma_energy_over_polarisations_eV": 5.91, "polarisation_of_plasmon_and_onset": "none, as they are those of the mean ε", "lowest_plasmon_eV": 11.94, "interband_onset_eV": null, "reflectance_percent": {"450 nm": 69, "550 nm": 71, "633 nm": 69, "650 nm": 68}, "permittivity_at_633_nm": {"ε1": -12, "ε2": 28}, "interband_ε2": {"0.5 eV": 94, "0.75 eV": 77, "1 eV": 40, "1.25 eV": 32, "1.5 eV": 26, "2 eV": 27, "3 eV": 13, "5 eV": 3.4}, "plasmonic_quality_−ε1/ε2_at_633_nm": 0.43, "colour_CIELAB": {"L*": 87, "a*": -1, "b*": 1, "C*": 2}, "sunlight_absorbed_by_an_opaque_piece_percent": 26, "daylight_through_a_10_nm_film_percent": 15, "width_of_hyperbolic_range_eV": 0.0, "absorption_of_a_small_sphere_in_water_um2_per_um3": {"400 to 700 nm": 11, "700 to 1350 nm": 3.3}, "mean_interband_ε2_from_800_to_2500_nm": 52}, "structure": {"cell": {"a": 7.634, "c": 6.334}, "sites": [["Mg", "4c", 0, 0.5, 0], ["Zr", "2a", 0, 0, 0], ["In", "2b", 0, 0, 0.5], ["In", "8f", 0.25, 0.25, 0.25]], "relaxed_in": "r²SCAN", "starting_structure": "a calculated one from the Alexandria database"}, "ground_state": {"method": "r²SCAN", "program": "dft", "energy_above_hull_meV_per_atom": 95, "magnetic_order": "none"}, "notes_on_the_results": {"notes": ["The free electrons' plasma energy is 6.35 eV (6.6 across c and 5.9 along c). With the transitions between bands, the lowest plasmon lies at 11.94 eV, where the mean ε₁ rises through zero and ε₂, with the free electrons' part, is 0.16.", "The mean ε₂ of the transitions between bands is already over 1 at 0.3 eV, the lowest energy that is looked at, so no onset is given. A clear window, in which it stays under 1 just above the plasmon, is looked for only where the plasmon lies under 5 eV.", "At 633 nm, depending on the polarisation, it reflects 70% across c and 66% along c, a contrast of 4 points.", "The absorption of a small sphere of it in water has no strong, clear peak between 0.5 and 5 eV, but rises to 61 μm² per μm³ by 5 eV. The sphere's plasmon needs ε₁ near −3.5 and a small ε₂."]}, "run_times": {"this_property": ["r²SCAN single point with independent-particle optics (8 atoms, 7×7×7 k-mesh, 108 bands, k·p interpolation between the k-points): 64 s on 4 vCPUs (AMD EPYC)."]}}